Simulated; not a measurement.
{"formula": "Zr4In2N", "space_group": "I4_1/amd", "property": "vacancy", "of": {"defect": "N vacancy", "charge": 0}, "method": {"name": "r²SCAN supercell, relaxed in a fixed cell", "program": "dft", "known_error": "In 25 pure metals the vacancy's energy was 0.3 eV from the measured one on average and up to 1.1 eV off; no alloy or metallic compound was checked, and of magnetic compounds only two oxides, whose O vacancies were 0.3 and 0.9 eV too high."}, "notes": ["It is in a supercell of 70 atoms that repeats every 9.9 Å.", "In the compound the chemical potential of N is at most its element's, and wherever it is lower, the vacancy costs less by as much."], "structure": {"origin_choice": 2, "cell": {"a": 4.411, "c": 28.132}, "sites": [["Zr", "8e", 0, 0.25, 0.1235], ["Zr", "8e", 0, 0.25, 0.792], ["In", "8e", 0, 0.25, 0.294], ["N", "4a", 0, 0.75, 0.125]], "relaxed_in": "r²SCAN", "starting_structure": "a calculated one, made by putting other elements into a structure from the Materials Project or the Crystallography Open Database and relaxing it with the learned potential PET-OMat"}, "values": {"formation_energy_with_its_atom_put_in_its_element_eV": 4.2, "the_same_with_no_atom_moved_eV": 4.33, "element_as": "N₂ molecules", "change_of_net_moment_muB": 0.0}, "ground_state": {"method": "r²SCAN", "program": "dft", "energy_above_hull_meV_per_atom": 52, "magnetic_order": "none"}, "notes_on_the_results": {"notes": ["Relaxing moves the nearest atoms: 6 Zr by between 0.05 Å inwards and 0.08 Å outwards.", "A learned potential (PET-OMat) gave DFT its first guess, and found no other low minimum by pushing the atoms around this vacancy."]}, "run_times": {"this_property": ["The learned potential PET-OMat, relaxations of a supercell with a vacancy (69 atoms, 1 defect position): 81 s on 16 vCPUs (AMD EPYC).", "r²SCAN relaxation in a fixed cell, 2 runs (12 k-points, 4 steps): 63 s (70 atoms) and 1.7 min (69 atoms) on 16 vCPUs.", "r²SCAN single point, 3 runs (69 atoms): from 3.4 min (12 k-points, spin-polarised) to 7.0 min (120 k-points) on 16 vCPUs (AMD EPYC), summing to 16 min.", "r²SCAN single point, 3 runs: from 17 s (14 atoms, 60 k-points) to 3.0 min (14 atoms, 600 k-points) on 4 vCPUs, summing to 5.2 min.", "Together these used 5.8 vCPU-hours.", "Its runs, timed or not, include those on the perfect crystal, but not any shared ones behind its element's energy."]}}